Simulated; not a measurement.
{"series": "infrared bands: insertion in a surface bond, as the site's atoms change (reaction: SiCl₂(g) + Cl* → SiCl₃*; crystal: Si; face: (001)-2×1; cover of the other sites: Cl)", "what_changes": "the site's atoms", "about": "These values are gathered from the members' own records, and the series may have further members that aren't given here. A pair of members is compared in the methods that have both. The methods disagree on it if two put it in opposite orders, each by more than any stated margin, and it's otherwise too close to tell if one is within that margin. Signs are counted likewise. A percentage is null where the mean size is within the margin. Agreement between methods doesn't show that they're right.", "quantities": [{"quantity": "the harmonic wavenumber of the highest heavy-atom stretch of Hal on M, after the step, in cm⁻¹", "methods_and_checks": ["Plane-wave PAW DFT on slabs in VASP 6.6.1, with each method's force constants at its own minimum, for the atoms around the named group alone. In the quantity's name, M stands for an added group's central atom, A for one of the face's own atoms other than C, N, O or a chalcogen, and Hal for a halogen. A mean is over r²SCAN+rVV10's modes of that motion, by our code's assignment, whatever their phase or intensity, so neither it nor a highest mode need be where a member's band peaks. The other methods' modes are matched to those. Anharmonicity, which these values lack, lowers a stretch of H by about 4%, or more if it's hydrogen-bonded. Against 31 measured bands of groups on semiconductors, r²SCAN+rVV10's wavenumbers (with anharmonicity for stretches of H, and otherwise harmonic) are a median 0.6% off, or 12 cm⁻¹, with 12 too high. 30 are within 6%, and the worst is 7% off. Of 23 differences of 20 cm⁻¹ or more between like bands, 23 have the right sign, and their median error is 30%. That passed our marks, which were a median of 2.5%, nine in ten within 6%, four signs in five, and differences to 50%."], "members": [{"member": "at a surface Ge atom next to Ge", "note": "Here it's the highest heavy-atom stretch of Cl on Si.", "r²SCAN+rVV10": 597.0, "rev-vdW-DF2": 574.0, "PBEsol": 586.0}, {"member": "at a surface Ge atom next to Si", "note": "Here it's the highest heavy-atom stretch of Cl on Si.", "r²SCAN+rVV10": 593.0, "rev-vdW-DF2": 571.0, "PBEsol": 582.0}, {"member": "at a surface Si atom", "note": "Here it's the highest heavy-atom stretch of Cl on Si.", "r²SCAN+rVV10": 593.0, "rev-vdW-DF2": 572.0, "PBEsol": 583.0}], "agreement": {"margin": 10.0, "all methods": {"on_each_member's_sign": {"agree": 3, "disagree": 0}, "on_each_pair's_order": {"agree": 0, "disagree": 0, "too_close_to_tell": 3}}, "rev-vdW-DF2 against r²SCAN+rVV10": {"on_each_member's_sign": {"agree": 3, "disagree": 0}, "on_each_pair's_order": {"agree": 0, "disagree": 0, "too_close_to_tell": 3}, "mean_difference": -22.0, "mean_absolute_difference_as_percent_of_the_mean_size": 3.7, "mean_absolute_difference_in_changes_between_members_as_percent_of_their_mean_size": null}, "PBEsol against r²SCAN+rVV10": {"on_each_member's_sign": {"agree": 3, "disagree": 0}, "on_each_pair's_order": {"agree": 0, "disagree": 0, "too_close_to_tell": 3}, "mean_difference": -10.7, "mean_absolute_difference_as_percent_of_the_mean_size": 1.8, "mean_absolute_difference_in_changes_between_members_as_percent_of_their_mean_size": null}}}]}